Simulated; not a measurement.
{"what": "the Al 2p and O 1s XPS lines at a defect", "defect": "Al in place of Zn", "passivant": "H", "place": "2.3 Å into the amorphous InGaZn₄O₇ from interface 1, amorphous InGaZn₄O₇ under amorphous HfO₂", "stack": "amorphous HfO₂ on amorphous InGaZn₄O₇", "model": "The clean cell has 263 atoms and is 11.0 × 11.0 Å in the plane. It repeats 14 Å of amorphous InGaZn₄O₇ and 12 Å of amorphous HfO₂, with no vacuum. The periodic stack has 14 Å of amorphous InGaZn₄O₇ and 12 Å of amorphous HfO₂, with two abrupt interfaces and no hydrogen. Both glasses were melted and quenched together, with walls to keep their cations from mixing, on the learned potential NEP89, and then annealed on the learned potential PET-MAD, while a restraint kept the layers from polarising along the normal. This one was chosen from 10 that r²SCAN relaxed, by their energies, gaps, built-in fields and odd coordinations. r²SCAN aged it by keeping whichever of 560 local disturbances lowered it, and relaxed its atoms and its period at a fixed area. It is one model of many possible local structures.", "method": "XPS binding energies by ΔSCF in VASP 6.6.1, with plane waves to 420 eV and PAW potentials, in the screened hybrid HSE06, the meta-GGA r²SCAN and the GGA PBEsol, each self-consistent. A binding energy is the total energy with one core electron taken from one atom, less the ground state's, with the atoms held. The valence electrons relax about the hole. The hole is spherical and has no spin, and the other core electrons are frozen, so there are no multiplets, spin–orbit splittings, satellites or widths. The structures were relaxed beforehand in our DFT code's HSE06. The runs have the one k-point (¼, ¼, ¼). The electron leaves the cell, and the hole's periodic images are removed by this study's own solution of Komsa and Pasquarello's model, with the layers' calculated optical permittivities. That leaves a lone hole at its nearest interface, with the thick layer on each side going on for ever, and with any layer of under 8.5 Å between them as it is. No layer has free carriers. The defect has the lowest form that a search found near its site, from starts that were built by rule or proposed by learned potentials. It's named as it was built, and its bonds show what it became. Only a few of the added and near atoms have a hole. Most near ones were picked for a bond to an added atom or for the largest change of their potential in our DFT code, so they aren't typical. Each charge has the spin that a search for lower electronic states found in our DFT code, and keeps it with the hole. Of the charges that stayed at the defect, those given are up to three that HSE06 has lowest as the Fermi level crosses the upper half of the gap of amorphous InGaZn₄O₇, with the one at its top, and the neutral one of a bare O vacancy. None under −4 was tried, and those over +4 only for some impurities and added protons. The defect's own images are removed by that model too, with static permittivities, and its cell is lined up with the clean stack at the far atoms. The PAW files are Al_GW, Ga_d, H, Hf_sv_GW, In_d, O and Zn. VASP's warning from BRMIX comes once, as a charged cell's run starts from neutral atoms' densities, and is harmless there. Where mixing didn't settle, a run went on by direct minimisation, and any error from FEXCP is that first try's.", "known_errors": "Against measurements, this study's HSE06 values (r²SCAN's at metals) were off on average by 0.32 eV (28.4%) in 55 shifts of atoms at interfaces or defects (with the right sign in 50 of the 51 of 0.3 eV or more), 0.33 eV (12.1%) in 16 shifts between layers (with the right sign in 16 of the 16 of 0.3 eV or more) and 0.42 eV (42% of a typical shift of 1 eV) in 38 lines counted from another element's or from a metal's Fermi level. Our marks are 25% with nine right signs in ten for each of the first two groups, and 0.5 eV for the third. By those, the first misses. Without GeO₂'s values, whose miss led us to change Ge's PAW file, the first group was 0.29 eV (26.6%) off, and the first misses. 49 more measured values have no calculated one. A measured peak's assignment to a bonding is itself often inferred, and some were measured on another shell, as Ga's and Ge's 3d. Of the shifts in the first two groups, O's 12 were 0.50 eV (32.1%) off. As a test of the frozen core, HSE06's shifts between gas molecules were set against all-electron ΔSCF in PySCF: Al 2p was, on average over 2 shifts, 0.15 eV (12%) off; O 1s was, on average over 15 shifts, 0.02 eV (1%) off. In r²SCAN, a cell of twice the area moved six shifts in three clean stacks by up to 0.04 eV (4% of a shift of 1 eV), and a 4 × 4 mesh of k-points by up to 0.01. A shift between two layers includes this model's interface dipole. Its error can only be judged from the band offsets, which have the functional's own error too. Over this study's defects the size checks average 0.02, 0.03 and 0.07 eV at charges 0, ±1 and ±2 (about 9, 3 and 6% of the initial-state changes), though far-reaching forms have none. At ±3 and ±4, where few have one, the correction for the defect's images averages 0.4 eV (25%). No higher charge has one, so those are the least sure. ", "conventions": "A shift is positive where the binding energy is higher, and counts from a layer's mean line in the clean stack: O 1s from that of the amorphous InGaZn₄O₇ and O 1s from that of the amorphous HfO₂. A mean line is that of the layer's regular inner atoms, with their mean initial state and the mean screening of up to three of them. A shift's initial-state part is that of the core's Kohn–Sham level in the ground state, and its final-state part is the rest, which comes from how the hole is screened. Where both layers have an element, each atom's shift counts from the layer in which it lies. No shift between the two layers is given, since this model's interface dipole is probably far from a real stack's. Each binding energy is calculated as a difference from the same line in a gas, and put on an absolute scale by the measured Al 2p at 79.33 eV in Al(C₅H₇O₂)₃ (as given in Schaaf, Lawrence Berkeley Laboratory preprint LBL-4176, 1975, on an old scale that is probably about 0.2 eV low) and O 1s at 539.9 eV in H₂O (as given in Huang, J. Chem. Theory Comput., 20, 7990, 2024). A shift uses no measured value. The valence edge of amorphous InGaZn₄O₇ is its bulk's, at the layer's middle in the clean stack, in each functional's own bands, and a crystal's includes spin–orbit coupling. Its distance from this cell's last filled level is our DFT code's, with r²SCAN's for PBEsol. A measurement from the Fermi level is higher by that level's height over the edge. An IAO charge is an atom's charge in our DFT code's intrinsic atomic orbitals, in HSE06, without the hole. Atoms keep their numbers in the clean stack. A depth counts from the plane that divides two layers, which an interface's own atoms can lie on either side of. Interface 1 is amorphous InGaZn₄O₇ under amorphous HfO₂. Interface 2 is amorphous InGaZn₄O₇ over amorphous HfO₂. Added atoms follow the last. A change is an atom's binding energy with the defect, less its own in the clean stack. Places in Å count from the defect's centre, with z across the layers.", "mean_lines_of_the_clean_stack": [{"line": "O 1s", "layer": "amorphous InGaZn₄O₇", "inner_atoms": 44, "of_which_a_hole_counts_in_the_mean": 3, "shift_eV": "the zero", "O 1s binding energy from the valence edge of amorphous InGaZn₄O₇, eV": {"HSE06": 527.89, "r²SCAN": 528.72, "PBEsol": 529.04}, "standard_deviation_of_their_initial_state_shifts_in_PBEsol_eV": 0.29, "slope_of_the_layer's_initial_state_shifts_along_z_in_PBEsol_eV_per_nm": -0.12, "part of the line that is screening by the other layers, in the continuum model, eV": -0.01}, {"line": "O 1s", "layer": "amorphous HfO₂", "inner_atoms": 39, "of_which_a_hole_counts_in_the_mean": 3, "shift_eV": "the zero", "standard_deviation_of_their_initial_state_shifts_in_PBEsol_eV": 0.27, "slope_of_the_layer's_initial_state_shifts_along_z_in_PBEsol_eV_per_nm": 0.15, "part of the line that is screening by the other layers, in the continuum model, eV": 0.01}], "the_same_atoms_in_the_clean_stack": [{"atom": "O100", "place": "5.5 Å into the amorphous InGaZn₄O₇ from interface 1", "bonds_angstrom": {"Ga4": 1.863, "Zn47": 1.983, "In21": 2.112}, "bond_angles_degrees": [105, 124, 130], "iao_charge": -0.97, "O 1s shift, eV": {"HSE06": -0.41, "r²SCAN": -0.41, "PBEsol": -0.41}, "parts_of_PBEsol's_shift_eV": {"initial_state": -0.52, "final_state": 0.11}}, {"atom": "O230", "place": "3.3 Å into the amorphous InGaZn₄O₇ from interface 1", "bonds_angstrom": {"Ga7": 1.833, "In21": 2.055, "Zn28": 2.063}, "bond_angles_degrees": [93, 105, 161], "iao_charge": -0.98, "O 1s shift, eV": {"HSE06": 0.0, "r²SCAN": 0.0, "PBEsol": -0.04}, "parts_of_PBEsol's_shift_eV": {"initial_state": -0.19, "final_state": 0.15}}], "with_the_defect": [{"charge": "+2", "net_spin_moment_mu_B": 0, "Fermi levels at which our DFT code's HSE06 has it lowest of the charges that stayed at the defect, in eV over the valence edge of amorphous InGaZn₄O₇ where that layer comes nearest, in a gap of 2.47 eV": [0.0, 2.47], "place": "3.6 Å into the amorphous InGaZn₄O₇ from interface 1", "new_bonds_angstrom": {"Zn47–O79": 2.13, "O100–H265": 0.98, "O122–Al264": 1.77, "O129–Al264": 1.74, "O137–Al264": 1.75, "O230–Al264": 1.82}, "atoms_with_a_hole": [{"atom": "Al264", "which": "added", "place": "2.3 Å into the amorphous InGaZn₄O₇ from interface 1", "bonds_angstrom": {"O129": 1.739, "O137": 1.754, "O122": 1.768, "O230": 1.825}, "iao_charge": 1.18, "Al 2p binding energy from the valence edge of amorphous InGaZn₄O₇, eV": {"HSE06": 72.0, "r²SCAN": 72.75, "PBEsol": 72.92}}, {"atom": "O100", "which": "bonded to the added H", "place": "5.3 Å into the amorphous InGaZn₄O₇ from interface 1", "bonds_angstrom": {"H265": 0.976, "Ga4": 1.986, "In21": 2.201}, "bond_angles_degrees": [106, 111, 129], "iao_charge": -0.79, "O 1s shift, eV": {"HSE06": 2.01, "r²SCAN": 1.96, "PBEsol": 1.71}, "parts_of_PBEsol's_shift_eV": {"initial_state": 1.0, "final_state": 0.71}, "change_eV": {"HSE06": 2.43, "r²SCAN": 2.37, "PBEsol": 2.12}, "parts_of_PBEsol's_change_eV": {"initial_state": 1.53, "final_state": 0.59}}, {"atom": "O230", "which": "bonded to the added Al", "place": "3.3 Å into the amorphous InGaZn₄O₇ from interface 1", "bonds_angstrom": {"Al264": 1.825, "Ga7": 1.894, "In21": 2.083}, "bond_angles_degrees": [100, 100, 157], "iao_charge": -0.86, "O 1s shift, eV": {"HSE06": 1.31, "r²SCAN": 1.25, "PBEsol": 1.1}, "parts_of_PBEsol's_shift_eV": {"initial_state": 0.69, "final_state": 0.41}, "change_eV": {"HSE06": 1.31, "r²SCAN": 1.25, "PBEsol": 1.14}, "parts_of_PBEsol's_change_eV": {"initial_state": 0.88, "final_state": 0.26}}], "near_atoms_angstrom": {"Al264": [-0.12, -0.15, 1.37], "H265": [0.12, 0.15, -1.37], "O230": [-1.41, -0.88, 0.31], "O122": [1.5, -0.74, 0.97], "O100": [-0.45, 0.88, -1.7], "O137": [-0.36, 1.58, 1.23], "In21": [-2.27, 0.85, -0.46], "O124": [1.38, -1.1, -1.93], "In20": [1.3, -2.52, -0.32], "Zn59": [2.63, 0.27, -1.25], "O129": [-0.57, -0.87, 2.89], "O132": [2.18, 2.17, -1.17], "Ga4": [0.63, 2.44, -2.28], "Zn47": [0.08, -0.41, -3.53], "Ga9": [3.09, -0.08, 1.83], "O68": [0.38, -3.38, 1.38], "Zn24": [-1.44, -2.66, 2.39], "O79": [1.15, 1.41, -3.84], "Zn26": [-2.31, 0.04, 3.62]}, "PBEsol's initial-state changes of the near atoms' lines, with no hole, eV": {"O230 1s": 0.88, "O122 1s": 0.29, "O100 1s": 1.53, "O137 1s": 0.14, "In21 3d": 0.65, "O124 1s": 0.36, "In20 3d": 0.38, "Zn59 2p": 0.21, "O129 1s": 0.48, "O132 1s": 0.21, "Ga4 2p": 0.52, "Zn47 2p": 0.48, "Ga9 2p": 0.4, "O68 1s": 0.42, "Zn24 2p": 0.45, "O79 1s": 0.6, "Zn26 2p": 0.31}}], "agreement_of_the_functionals_on_the_changes": {"margin": 0.1, "all methods": {"on_each_atom's_sign": {"agree": 2, "disagree": 0}, "on_each_pair's_order": {"agree": 1, "disagree": 0}}, "r²SCAN against HSE06": {"on_each_atom's_sign": {"agree": 2, "disagree": 0}, "on_each_pair's_order": {"agree": 1, "disagree": 0}, "mean_difference": -0.06, "mean_absolute_difference_as_percent_of_the_mean_size": 3.2, "mean_absolute_difference_in_changes_between_atoms_as_percent_of_their_mean_size": 0.0}, "PBEsol against HSE06": {"on_each_atom's_sign": {"agree": 2, "disagree": 0}, "on_each_pair's_order": {"agree": 1, "disagree": 0}, "mean_difference": -0.24, "mean_absolute_difference_as_percent_of_the_mean_size": 12.8, "mean_absolute_difference_in_changes_between_atoms_as_percent_of_their_mean_size": 12.5}}, "median minutes for one hole on 32 CPUs, with each functional starting from the last one's orbitals": {"PBEsol": 7.7, "r²SCAN": 8.0, "HSE06": 76.8}, "run_times": ["single points of the ground state in VASP, in PBEsol, then r²SCAN, then HSE06, 2 runs (263 to 264 atoms): 6,777 to 10,660 s each on 32 vCPUs (AMD EPYC).", "single points with a core hole in VASP, in PBEsol, then r²SCAN, then HSE06, 11 runs (263 to 264 atoms): 3,992 to 7,456 s each on 32 vCPUs (AMD EPYC, Intel Xeon)."]}